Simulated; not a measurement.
{"formula": "La3CoSn3", "space_group": "C2/m", "property": "Bader charges", "method": {"name": "r²SCAN, with Bader's analysis of the density", "program": "our DFT code", "known_error": "In our tests on over 100 crystals, our DFT code's and VASP's mean charges of an element differed by 0.01 e in the median, and by about 0.3 e at most, in perchlorates, where our DFT code's match a calculation with all the electrons."}, "notes": ["Sites are numbered by element in the order of the structure's list, and are given only where an element's atoms differ by 0.05 e or more.", "A Bader charge is not an oxidation state: in a salt it's usually smaller, and in an alloy it also counts how the atoms share the space.", "Our own script averages the atoms' charges, and gives any maximum of the density on a bond between two like atoms of a non-metal or metalloid to those atoms.", "Electrons between the atoms, as in an electride, count as an atom's unless the density has a maximum there.", "The values leave out spin–orbit coupling.", "The remaining notes are on the crystal's structure and ground state.", "r²SCAN puts the magnetic metals Cr, Fe and Co too low in energy beside many of their compounds, so one that has been made can seem unstable, most of all where that element is among its competing phases.", "r²SCAN can give a metal moments that are too large, or that the real one lacks, and can choose the wrong order."], "caution": "The crystal's structure or ground state is in some doubt; see the notes after the results.", "structure": {"cell": {"a": 11.865, "b": 4.702, "c": 15.475, "beta": 110.56}, "sites": [["La", "4i", 0.0372, 0, 0.3871], ["La", "4i", 0.0948, 0, 0.9174], ["La", "4i", 0.2486, 0, 0.228], ["Co", "4i", 0.2655, 0, 0.5902], ["Sn", "4i", 0.3525, 0, 0.4514], ["Sn", "4i", 0.3756, 0, 0.9254], ["Sn", "4i", 0.4509, 0, 0.7562]], "relaxed_in": "r²SCAN", "starting_structure": "a guess, made by putting other elements into a known structure and scaling its cell"}, "values": {"mean_charges_e": {"La": 1.32, "Co": -0.35, "Sn": -1.2}, "charges_of_unlike_sites_e": {"La1": 1.38, "La2": 1.29, "La3": 1.29, "Sn1": -0.89, "Sn2": -1.36, "Sn3": -1.35}, "mean_basin_volumes_Å3": {"La": 26.1, "Co": 19.2, "Sn": 34.8}}, "ground_state": {"method": "r²SCAN", "program": "our DFT code", "energy_above_hull_meV_per_atom": 84, "magnetic_order": "antiferromagnetic"}, "notes_on_the_results": {"notes": ["The remaining notes are on the crystal's structure and ground state.", "A non-collinear magnetic order, of which none was calculated, is likely to be lower."]}, "run_times": {"this_property": ["Our DFT code, r²SCAN single point with Bader charges (14 atoms, 288 k-points, spin-polarised): 4.5 min on 16 vCPUs (AMD EPYC)."]}}